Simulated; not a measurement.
{"formula": "NaOsTeO6", "space_group": "P312", "property": "magnetic ground state among collinear orders", "method": {"name": "r²SCAN", "program": "dft", "known_error": "On insulators without a U in our tests, it told rightly whether a magnet has a net moment or is an antiferromagnet in 124 of 135, missed measured ordered moments by 0.4 μB on average, and gave an order to 9 of 22 that really have none. Its competing phases and elements may have used any of our builds. Put on one zero, their energies agreed within 0.13 meV per atom in nine of ten, but about one magnetic run in fifty ended in another state."}, "notes": ["The moments are spins alone, and a site's is that within a sphere whose radius is about 0.4 of its atom's shortest bond. That holds only a third to three quarters of a 4d or 5d ion's spin.", "The values with spin–orbit coupling rest on a further run, with no atom moved and the spins started along c. All the others leave it out.", "The magnetic orders were compared without spin–orbit coupling, which is strong on Os, and can change which is lowest."], "caution": "Some of these results are doubtful; see the notes after them.", "structure": {"cell": {"a": 5.203, "c": 5.057}, "sites": [["Na", "1a", 0, 0, 0], ["Os", "1d", "1/3", "2/3", 0.5], ["Te", "1f", "2/3", "1/3", 0.5], ["O", "6l", -0.0015, 0.3695, 0.7091]], "relaxed_in": "r²SCAN", "starting_structure": "a calculated one from the Alexandria database"}, "values": {"magnetic_order": "antiferromagnetic", "kind_of_order_is_decided_in_this_method": true, "net_moment_μB_per_formula_unit": 0.0, "site_moments_μB": {"Os": [1.29, -1.29], "O": [0.1, -0.1]}, "with_spin_orbit": {"sizes_of_spin_moments_μB": {"Os": 1.24}}, "without_it_on_the_same_k_points": {"sizes_of_spin_moments_μB": {"Os": 1.29}}, "list_of_orders": [{"order": "spins opposed in half of the Os–Os pairs at 5.07 Å and 2/3 at 5.20 Å", "energy_meV_per_magnetic_atom": -66}, {"order": "the ground state's order (spins opposed in all of the Os–Os pairs at 5.07 Å and 2/3 at 5.20 Å)", "energy_meV_per_magnetic_atom": -66}, {"order": "spins opposed in none of the Os–Os pairs at 5.07 Å and 2/3 at 5.20 Å", "energy_meV_per_magnetic_atom": -65}, {"order": "spins opposed in all of the Os–Os pairs at 5.07 Å and none at 5.20 Å", "energy_meV_per_magnetic_atom": -1.6}, {"order": "parallel spins", "energy_meV_per_magnetic_atom": 0}]}, "ground_state": {"method": "r²SCAN", "program": "dft", "energy_above_hull_meV_per_atom": 0}, "notes_on_the_results": {"notes": ["By their coarse meshes of k-points, the list's energies can be several meV off.", "Spins are opposed in all of the Os–Os pairs at 5.06 Å and in 2/3 at 5.20 Å. The spins form alternating (101) layers, 3.4 Å apart.", "This is the lowest state found from eight collinear starts. The list's distances and energies, per Os, are from rougher runs with fewer k-points, on the structure relaxed from parallel spins. With the two compared states relaxed and with the full k-points, this state lies 70 meV per Os below parallel spins. The order that is lowest in the list has no final run to set against this one, so the pattern of the opposed spins is in doubt. The list leaves out the state without moments, which lies at +698.", "By our own fit to the orders' energies, the couplings compete. So a non-collinear order, which this search leaves out, is likely to be lower.", "Without a U, the gap in r²SCAN of a compound with moments on an open d shell can be several times too narrow."]}}